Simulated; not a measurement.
{"reaction": "NbF5(NCMe) → NbF5 + MeCN", "what": "Loss of NCMe from (acetonitrile)pentafluoroniobium as a neutral molecule, in the gas", "ligands": {"NCMe": "acetonitrile"}, "about": "Each species is calculated as one uncharged molecule in vacuum, in its lowest form found, whatever its form in a real solid, liquid or vapour. Molecules are chosen to fill series, and some have never been made.", "series": ["Loss of L from NbF5L as a neutral molecule, in the gas"], "method": {"program": "The DFT code, in Gaussian basis sets, with all electrons and scalar relativity (X2C).", "structures": "Shapes, conformers and spins were searched with the learned potential OrbMol-v2. The lowest few of each spin were then relaxed in PBE0-D3(BJ), which also gave the harmonic vibrations. That used x2c-TZVPPall on C and H, and the energies' basis on other atoms.", "energies": "Single points on those structures, each with a search for lower electronic states, in x2c-TZVPPall (quadruple zeta from K on) with added diffuse functions, and with no counterpoise correction. Open shells are unrestricted, and so is a singlet where that lowers it. Each species has the spin that is lowest in ωB97M-V, which is the main method. ωB97M(2) is a double hybrid.", "CCSD(T)": "On restricted Hartree–Fock orbitals, in x2c-TZVPPall, plus MP2's change on going to x2c-QZVPPall with added diffuse functions. Hf to Hg instead have cc-pwCVTZ-PP and cc-pwCVQZ-PP, with core potentials. The valence is correlated, with any shells just under it, and the rest is frozen. It isn't extrapolated to a complete basis.", "thermal_terms": "An ideal gas at 1 bar, of rigid rotors with PBE0-D3(BJ)'s unscaled harmonic vibrations. The entropy of modes under about 100 cm⁻¹ is damped by Grimme's formula. Only one conformer counts, so entropies and free energies of floppy molecules are rough. All the methods share these terms, and the spin–orbit shift.", "charges_and_bond_orders": "Intrinsic charges and spin populations come from the DFT code's own form of intrinsic atomic orbitals, and bond orders are Wiberg–Mayer indices in similar orbitals.", "spin_orbit_coupling": "Its shift is that of self-consistent two-component PBE0, in a triple-zeta basis with spin–orbit core potentials on heavy atoms. A light degenerate radical has its first-order lowering instead, and a free F, Cl or Br atom has its hydride's shift plus that lowering (an atom's from the DFT code's built-in PBE atom)."}, "check_against_measurements": "This reaction counts as unchecked, as the check had too few cases like it. On 25 measured binding enthalpies of neutral ligands (mostly CO on transition metals, and amines and ethers on group 13), ωB97M-V is off by a mean of 13 kJ/mol (12%), and misses the marks that were set beforehand.", "check_of_the_search": "Of 139 random reactions that were searched again, with 2.5 times the effort and other random starts, 0 of 263 species and 2 of 32 saddles came out over 4 kJ/mol lower. The largest fall in a barrier was 41 kJ/mol (13%). The reaction enthalpies moved by a mean of 0.1 kJ/mol (0.04%). That leaves out 1 whose repeat hadn't ended.", "products_less_reactants": {"enthalpy_at_298_K_kJ_per_mol": {"ωB97M-V": 80.6, "PBE0-D3(BJ)": 76.2, "r²SCAN-D4": 78.9, "ωB97M(2)": 83.2, "CCSD(T)": 84.9}, "agreement": "The 5 values agree on its sign. They span 9 kJ/mol, or 11% of ωB97M-V's.", "its_parts_kJ_per_mol": {"ωB97M-V electronic energy": 86.2, "spin–orbit shift": -0.1, "PBE0-D3(BJ) zero-point energy": -4.2, "heating to 298 K": -1.2}, "PBE0-D3(BJ)_entropy_at_298_K_J_per_mol_K": 135, "ωB97M-V_Gibbs_energy_at_1_bar_kJ_per_mol": {"298 K": 40, "500 K": 11, "700 K": -18}, "D3(BJ)_dispersion's_part_of_PBE0's_value_kJ_per_mol": 7.6}, "the_broken_bond_in_PBE0-D3(BJ)": {"ligand": "NCMe", "distances_Å": {"Nb–N": 2.326}, "bond_order": 0.3, "relaxed_force_constant_N_per_m": 88, "ligand's_intrinsic_charge_e": 0.18, "ligand's_Bader_charge_e": 0.09, "electronic_energy_to_part_the_unrelaxed_fragments_kJ_per_mol": 115, "their_relaxation_afterwards_kJ_per_mol": {"the rest": -33, "the ligand": -1}}, "ceilings_on_the_rate": {"method": "A rough ceiling, as no path was searched: the equilibrium constant, times the rate at which the two products would rejoin if every collision of hard spheres 5 Å across did so, and at most kT/h. A barrier to rejoining, a change of spin or the need to line up makes the real rate lower, perhaps by powers of ten. It's the forward rate alone, in the high-pressure limit, so a small molecule at a reactor's pressure can be far slower, and a surface far faster. The rates aren't checked against measurements, and an error of 10 kJ/mol changes one 8-fold at 300 °C. The methods share their entropies, whose error can be tenfold too, and isn't in the spread.", "200 °C": {"log10_of_the_rate_per_s": {"ωB97M-V": 8.2, "PBE0-D3(BJ)": 8.7, "r²SCAN-D4": 8.4, "ωB97M(2)": 7.9, "CCSD(T)": 7.7}, "spread_across_methods_in_powers_of_ten": 1.0, "in_ωB97M-V": {"set_by": "the products' parting", "ΔH_kJ_per_mol": 78, "log10_of_the_prefactor_of_exp(−ΔH/RT)_per_s": 16.8}}, "300 °C": {"log10_of_the_rate_per_s": {"ωB97M-V": 9.7, "PBE0-D3(BJ)": 10.2, "r²SCAN-D4": 9.9, "ωB97M(2)": 9.5, "CCSD(T)": 9.4}, "spread_across_methods_in_powers_of_ten": 0.8, "in_ωB97M-V": {"set_by": "the products' parting", "ΔH_kJ_per_mol": 76, "log10_of_the_prefactor_of_exp(−ΔH/RT)_per_s": 16.7}}, "400 °C": {"log10_of_the_rate_per_s": {"ωB97M-V": 10.8, "PBE0-D3(BJ)": 11.2, "r²SCAN-D4": 11.0, "ωB97M(2)": 10.6, "CCSD(T)": 10.5}, "spread_across_methods_in_powers_of_ten": 0.7, "in_ωB97M-V": {"set_by": "the products' parting", "ΔH_kJ_per_mol": 75, "log10_of_the_prefactor_of_exp(−ΔH/RT)_per_s": 16.6}}}, "species": [{"species": "NbF5(NCMe)", "name": "(acetonitrile)pentafluoroniobium", "formula": "C2H3F5NNb", "spin": "singlet", "starts_relaxed": {"by the learned potential": 48, "by DFT, until clearly higher": 1}, "in_PBE0-D3(BJ)": {"bonds_to_the_centre": [{"ligand": "F", "count": 4, "distances_Å": {"Nb–F": 1.868}, "bond_order": 0.79, "relaxed_force_constant_N_per_m": 402, "ligand's_intrinsic_charge_e": -0.47}, {"ligand": "F", "count": 1, "distances_Å": {"Nb–F": 1.834}, "bond_order": 0.86, "relaxed_force_constant_N_per_m": 471, "ligand's_intrinsic_charge_e": -0.43}, {"ligand": "NCMe", "count": 1, "distances_Å": {"Nb–N": 2.326}, "bond_order": 0.3, "relaxed_force_constant_N_per_m": 88, "ligand's_intrinsic_charge_e": 0.18}], "angles_degrees": {"F–Nb–F": [89, 99, 162], "F–Nb–N": [81, 180]}, "centre's_charge_e": {"intrinsic": 2.15, "Bader": 3.15}, "dipole_moment_D": 7.95, "highest_filled_level_eV": -10.84, "orbital_gap_eV": 8.52, "zero_point_energy_kJ_per_mol": 153.3, "entropy_at_298_K_J_per_mol_K": 451, "strongest_harmonic_infrared_bands_[cm⁻¹,km/mol]": [[235, 134], [683, 673], [693, 66], [721, 200], [2451, 116]], "atoms_Å": "Nb 0.000 0.000 0.000; F 1.813 0.439 0.101; F -0.094 0.161 1.858; F -1.595 -0.971 0.052; F 0.312 -0.694 -1.706; F -0.672 1.641 -0.470; C 1.801 -4.389 1.259; C 1.272 -3.101 0.889; N 0.852 -2.080 0.596; H 1.412 -5.152 0.585; H 2.889 -4.370 1.194; H 1.505 -4.626 2.282"}}, {"species": "NbF5", "name": "niobium pentafluoride", "formula": "F5Nb", "spin": "singlet", "starts_relaxed": {"by the learned potential": 16, "by DFT, until clearly higher": 3}, "in_PBE0-D3(BJ)": {"bonds_to_the_centre": [{"ligand": "F", "count": 2, "distances_Å": {"Nb–F": 1.863}, "bond_order": 0.81, "relaxed_force_constant_N_per_m": 434, "ligand's_intrinsic_charge_e": -0.47}, {"ligand": "F", "count": 3, "distances_Å": {"Nb–F": 1.83}, "bond_order": 0.88, "relaxed_force_constant_N_per_m": 471, "ligand's_intrinsic_charge_e": -0.42}], "angles_degrees": {"F–Nb–F": [90, 120, 180]}, "centre's_charge_e": {"intrinsic": 2.21, "Bader": 3.12}, "dipole_moment_D": 0.01, "highest_filled_level_eV": -12.27, "orbital_gap_eV": 8.92, "zero_point_energy_kJ_per_mol": 29.9, "entropy_at_298_K_J_per_mol_K": 344, "strongest_harmonic_infrared_bands_[cm⁻¹,km/mol]": [[220, 48], [253, 23], [704, 383], [741, 467]], "atoms_Å": "Nb 0.000 0.000 0.000; F -0.650 0.677 1.609; F 0.649 -0.676 -1.610; F -0.356 -1.701 0.572; F 1.631 0.759 0.338; F -1.276 0.943 -0.912"}}, {"species": "MeCN", "name": "acetonitrile", "formula": "C2H3N", "smiles": "CC#N", "spin": "singlet"}], "run_times": ["search over shapes, conformers and spins, with the learned potential OrbMol-v2, 3 runs (6 to 12 atoms): 12 to 68 s each on 4 vCPUs (AMD EPYC).", "PBE0-D3(BJ) relaxations and vibrations, in the DFT code (12 atoms): 233 s on 8 vCPUs (AMD EPYC).", "single points in four functionals, with PBE0's charges and bond orders, in the DFT code (12 atoms): 106 s on 8 vCPUs (AMD EPYC).", "PBE0-D3(BJ) relaxations and vibrations, in the DFT code, 2 runs (6 atoms): 22 to 213 s each on 4 vCPUs (AMD EPYC).", "single points in four functionals, with PBE0's charges and bond orders, in the DFT code, 2 runs (6 atoms): 14 to 39 s each on 4 vCPUs (AMD EPYC).", "PBE0 single points without and with spin–orbit coupling, in the DFT code, 3 runs (6 to 12 atoms): 4 to 22 s each on 4 vCPUs (AMD EPYC).", "CCSD(T) in a triple-zeta basis, and MP2 in a quadruple-zeta one, in the DFT code (12 atoms): 324 s on 16 vCPUs (AMD EPYC).", "CCSD(T) in a triple-zeta basis, and MP2 in a quadruple-zeta one, in the DFT code (6 atoms): 43 s on 8 vCPUs (AMD EPYC).", "CCSD(T) in a triple-zeta basis, and MP2 in a quadruple-zeta one, in the DFT code (6 atoms): 6 s on 4 vCPUs (AMD EPYC).", "PBE0-D3(BJ) single points of the two unrelaxed fragments, in the DFT code (6 atoms): 14 s on 4 vCPUs (AMD EPYC)."]}